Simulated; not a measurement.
{"film": "amorphous In–Ga oxide (In:Ga = 2:1)", "defect": "one H in an oxygen vacancy", "method": "Plane-wave PAW DFT in VASP 6.6.1, with the potentials In_d, Ga_d_GW, Zn, O and H, at 450 eV, in a periodic amorphous cell of about 72 metal atoms, made self-consistent at the one k-point (¼, ¼, ¼). Each run begins with a rough one in PBEsol, which in a charged cell gives a BRMIX warning, as it starts from neutral atoms. Every run is a single point at a structure that r²SCAN relaxed in our DFT code, in a cell that a learned potential had quenched. A defect's structure is a minimum from a search about one site. It needn't be the lowest there, nor its charge the stable one. The cell has one defect for about 100 O, and a uniform background cancels any charge. Its O are matched to the perfect film's by the least movement, which also names any vacant site, and a distance from the defect is from the nearest of that site and its H. r²SCAN and LAK are meta-GGAs, and HSE06 is a screened hybrid. A quadrupole coupling, as NMR sees it, is C_Q = eQV_zz/h, where V_zz is the largest principal value in size of the electric field gradient at the nucleus, with the atoms at rest and no spin. η is that tensor's asymmetry, from 0 to 1, and near 1 the sign of C_Q means little. Q is 2.85783 for ²H, −25.58 for ¹⁷O, 772 for ¹¹⁵In, 107 for ⁷¹Ga and 122 for ⁶⁷Zn, in mb (Pyykkö, Mol. Phys. 116, 1328, 2018), the last good to 8%. The cores are frozen, so their polarisation is left out. The atoms described are any H, any hydroxyl's O, the nearest metal to any H on metal and, where electrons are trapped, the nearby metal or pair of metals whose spheres gain most s electrons in r²SCAN. Beside an H, those must also match the metals that hold the electrons in our DFT code. If that leaves no O or no metal, the most changed one is added, which is that within 4 Å whose 1s level the defect moves most, up or down. In, Ga and Zn count as bonded to O within 2.65, 2.35 and 2.5 Å, and to H within 2.45, 2.2 and 2.25, and H to O within 1.3.", "film's_making": "The film is modelled by 8 cubic, periodic and stoichiometric cells of 180 atoms, with no surface and no hydrogen of their own. A learned potential cooled each from a melt, at 10 K/ps from 1,900 to 700 K, at no pressure. r²SCAN relaxed the cells to zero pressure, though a cube keeps a shear stress of about 1 GPa, and aged them: it put a vacancy (neutral, and +2) or a proton at each O, or a hydride beside each metal atom, relaxed, undid that and relaxed again, and kept any form that was over 0.04 eV lower with no O–O or metal–metal bond. A wider search can still find lower ones. A sputtered or ALD film isn't made so, and its structure may differ.", "known_errors": "Against PySCF's r²SCAN with all electrons in 11 small molecules, the gradients at In, Ga and Zn were on average 10 to 12% too small with the usual potentials, and 2 to 4% with semicore ones, which free the next s and p shells. With either they were about 4% too small at O, and 3% too large at H. In four cells of amorphous InGaZnO₄, semicore potentials raised In's by 10%, Ga's by 9% and Zn's by 4%. No value here is corrected for that. In five defects' cells with the usual potentials, a cutoff of 600 eV or four k-points moved an element's in r²SCAN by under 1% on average. No larger cell was tried, and no second code has repeated a film.", "lab_check": "Against seven measured couplings of Zn, Ga and O in crystalline oxides and hydroxides, r²SCAN's median miss was 20%, which misses our bar of 15%, LAK's 20% and HSE06's 18%. r²SCAN's were 20 to 26% too small at three Ga, 43% at the one Zn, and up to 17% too large at three O. With semicore potentials, which we tried afterwards, its median miss was 18%. We found none at In or H, or in a film.", "series": "Quadrupole couplings: single H atoms in oxygen vacancies in amorphous In–Ga oxide (In:Ga = 2:1)", "cell": {"name": "cell 7, site 147", "atoms_with_no_defect": "In48 Ga24 O108", "side_Å": 13.21, "film's_density_g/cm³": 6.44}, "charge": "−1", "hydrogen_is": "H on metal", "metals_about_the_vacant_site_in_the_perfect_film": "In2Ga", "atoms_within_4_Å_of_the_defect_or_described_below,_by_their_numbers_in_this_cell,_xyz_in_Å": "the vacant site: -1.80 -0.16 -0.39; H 179: 0.00 0.00 0.00; Ga 48: -2.83 0.97 0.13; In 10: -0.32 -1.45 1.00; In 4: 0.54 1.62 0.71; In 6: -1.83 0.23 -2.30; O 144: 0.36 0.96 -1.99; O 120: -3.27 -0.19 1.62; O 153: 0.02 0.29 2.58; O 78: -0.09 -2.42 -0.94; O 116: -2.25 -2.56 0.72; O 118: -1.54 2.31 0.69; O 176: -2.51 -1.74 -2.79; Ga 70: 1.83 -0.06 -2.34; O 72: 2.62 1.20 0.72; O 157: 1.71 -2.23 1.11; In 12: -2.07 -3.10 -1.28; Ga 55: -3.98 -1.88 1.02; O 145: 2.67 -1.32 -1.28; O 130: -2.01 2.41 -2.37; O 174: -4.40 1.99 0.28; O 99: -5.17 -0.98 -0.15; In 3: 3.32 -0.80 0.72; O 178: 0.67 3.53 -0.25; Ga 67: 1.70 -3.05 -0.99; O 133: -0.57 -2.48 2.83; O 141: -3.46 0.79 -3.83", "about_this_form": ["A wider search in r²SCAN has since found a lower form at this site and charge.", "Its H is bonded as at charge +1, and metals nearby trap the two further electrons. Except in Ga-rich films with no In, such forms nearly always lie over their site's form at +1 in HSE06, even with the Fermi level at the conduction edge."], "nuclei": [{"nucleus": "²H of atom 179", "is": "an H on metal", "neighbours_(and_how_many_O_each_metal_has)": "In at 1.79 Å (5 O), In at 1.84 Å (5 O); nearest O at 2.24 and 2.60 Å", "C_Q_MHz": {"r²SCAN": 0.066, "LAK": 0.068, "HSE06": 0.068}, "η": {"r²SCAN": 0.34, "LAK": 0.34, "HSE06": 0.33}}, {"nucleus": "¹⁷O of atom 144", "is": "the most changed O within 4 Å", "neighbours_(and_how_many_O_each_metal_has)": "Ga at 1.83 Å (4 O), In at 2.14 Å (7 O), In at 2.33 Å (5 O); H at 2.24 Å", "from_the_defect_Å": 2.24, "in_the_perfect_film": "Ga at 1.85 Å (4 O), In at 2.22 Å (6 O), In at 2.33 Å (6 O), In at 2.38 Å (6 O)", "moved_from_there_Å": 0.2, "in_the_perfect_film_in_r²SCAN": {"C_Q_MHz": 3.18, "η": 0.25}, "C_Q_MHz": {"r²SCAN": 3.19, "LAK": 2.98, "HSE06": 3.3}, "η": {"r²SCAN": 0.83, "LAK": 0.89, "HSE06": 0.83}}, {"nucleus": "¹¹⁵In of atom 10", "is": "the nearest metal to an H on metal", "neighbours": "O at 2.12, 2.18, 2.19, 2.24 and 2.37 Å; H at 1.79 Å; nearest metal In at 3.20 Å", "from_the_defect_Å": 1.79, "in_the_perfect_film": "O at 2.12, 2.13, 2.14, 2.20, 2.32 and 2.32 Å; nearest metal In at 3.24 Å", "moved_from_there_Å": 0.21, "in_the_perfect_film_in_r²SCAN": {"C_Q_MHz": -188, "η": 0.93}, "C_Q_MHz": {"r²SCAN": -242, "LAK": -244, "HSE06": -248}, "η": {"r²SCAN": 0.42, "LAK": 0.41, "HSE06": 0.45}}, {"nucleus": "⁷¹Ga of atom 48", "is": "a metal with a share of the trapped electrons", "neighbours": "O at 1.88, 1.94 and 1.95 Å; nearest metal In at 2.73 Å", "from_the_defect_Å": 1.62, "in_the_perfect_film": "O at 1.83, 1.83, 1.87 and 1.94 Å; nearest metal In at 3.20 Å", "moved_from_there_Å": 0.38, "s_electrons_gained_in_r²SCAN": 0.13, "in_the_perfect_film_in_r²SCAN": {"C_Q_MHz": 29.4, "η": 0.76}, "C_Q_MHz": {"r²SCAN": -22.4, "LAK": -24.3, "HSE06": -23.1}, "η": {"r²SCAN": 0.18, "LAK": 0.16, "HSE06": 0.18}}, {"nucleus": "¹¹⁵In of atom 6", "is": "a metal with a share of the trapped electrons", "neighbours": "O at 2.14, 2.19, 2.30, 2.31 and 2.33 Å; nearest metal Ga at 2.73 Å", "from_the_defect_Å": 1.95, "in_the_perfect_film": "O at 2.08, 2.10, 2.13, 2.15, 2.28 and 2.38 Å; nearest metal In at 3.16 Å", "moved_from_there_Å": 0.19, "s_electrons_gained_in_r²SCAN": 0.08, "in_the_perfect_film_in_r²SCAN": {"C_Q_MHz": 268, "η": 0.39}, "C_Q_MHz": {"r²SCAN": 253, "LAK": 258, "HSE06": 269}, "η": {"r²SCAN": 0.26, "LAK": 0.35, "HSE06": 0.29}}], "other_atoms_within_4_Å": {"columns": "the atom (and its neighbours), its distance from the defect in Å, C_Q in MHz in the perfect film in r²SCAN, the same here in r²SCAN, LAK and HSE06, and η here in r²SCAN", "rows": ["In 4 (5 O and 1 H, was 6 O) 1.84 303 233 234 244 0.14", "O 120 (Ga3) 2.50 5.41 5.62 5.30 5.78 0.65", "O 153 (In4, was In3) 2.60 6.00 5.18 4.72 5.56 0.32", "O 78 (In2Ga) 2.60 4.48 -4.03 -3.80 4.29 1.00", "O 116 (In3Ga) 2.68 3.15 2.01 1.83 2.13 0.28", "O 118 (In3Ga) 2.71 3.64 -2.85 -2.68 -2.90 0.91", "O 176 (In2Ga) 2.96 5.50 5.92 5.43 6.16 0.41", "Ga 70 (4 O) 2.97 13.5 17.6 17.7 -18.5 0.99", "O 72 (In4) 2.97 2.83 2.46 2.34 2.57 0.31", "O 157 (In3Ga) 3.02 -2.52 -3.01 -2.85 -3.16 0.47", "In 12 (5 O) 3.08 -144 -181 -180 -189 0.20", "Ga 55 (4 O) 3.12 -15.4 -16.7 -16.9 -17.5 0.67", "O 145 (In2Ga2, was InGa2) 3.25 2.21 2.22 2.04 2.37 0.44", "O 130 (In3Ga, was In2Ga) 3.25 3.40 2.94 2.84 3.09 0.18", "O 174 (InGa2) 3.44 5.00 4.64 4.28 4.88 0.46", "O 99 (InGa2) 3.48 5.68 5.26 4.93 5.51 0.51", "In 3 (5 O) 3.49 228 222 218 233 0.58", "O 178 (In3Ga, was In3) 3.60 4.38 2.30 2.11 2.50 0.69", "Ga 67 (5 O) 3.63 21.8 21.5 21.8 22.1 0.95", "O 133 (In4) 3.81 1.88 1.77 1.62 1.87 0.29", "O 141 (In3Ga) 3.94 1.95 -1.73 -1.61 -1.84 0.92"]}, "run_times": ["r²SCAN ground state, with core levels and field gradients, in VASP, 2 runs (180 atoms): 722 to 745 s each on 16 vCPUs (AMD EPYC).", "LAK ground state, with core levels and field gradients, in VASP (180 atoms): 890 s on 16 vCPUs (AMD EPYC).", "HSE06 ground state, with core levels and field gradients, in VASP (180 atoms): 3,536 s on 16 vCPUs (AMD EPYC)."]}